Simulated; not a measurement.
{"formula": "Pd6GaAl5", "space_group": "Immm", "property": "plasma frequency and Fermi velocity", "method": {"name": "r²SCAN", "program": "The DFT code and BoltzTraP2 26.3.1", "known_error": "In our tests on 28 metals, its plasma frequencies missed the measured ones by 13% in the median and were mostly too high, most of all in the magnets Fe and FeSn, at 1.7 and 2.6 times the measured."}, "notes": ["BoltzTraP2 interpolated the bands from 10774 irreducible k-points. The sums over the Fermi surface are at 300 K, without spin–orbit coupling. The plasma frequency is Drude's, unscreened. All electrons are taken to have one mean free path λ, which isn't calculated. Correlations that make electrons heavier are left out."], "values": {"plasma_frequency_eV": 7.66, "rms_fermi_velocity_1e5_m_per_s": 10.4, "resistivity_times_mean_free_path_1e-16_ohm_m2": 8.96, "lowest_plasma_frequency_eV": 7.46, "highest_plasma_frequency_eV": 7.81, "resistivity_times_mean_free_path_along_best_axis_1e-16_ohm_m2": 8.73, "resistivity_times_mean_free_path_along_worst_axis_1e-16_ohm_m2": 9.35}, "structure": {"cell": {"a": 4.31, "b": 6.131, "c": 12.934}, "sites": [["Pd", "4g", 0, 0.2518, 0], ["Pd", "8l", 0, 0.2492, 0.3324], ["Ga", "2b", 0, 0.5, 0.5], ["Al", "2c", 0.5, 0.5, 0], ["Al", "4i", 0, 0, 0.1677], ["Al", "4j", 0.5, 0, 0.3337]], "relaxed_in": "r²SCAN", "starting_structure": "a calculated one from the Alexandria database"}, "ground_state": {"method": "r²SCAN", "program": "dft", "energy_above_hull_meV_per_atom": 45, "magnetic_order": "none"}, "notes_on_the_results": {"notes": ["The plasma frequency is 7.81 eV along b, 7.69 along a and 7.46 along c, with a root mean square of 7.66. On their own k-mesh, these sums have 0.30 states per eV and atom at the Fermi level.", "The resistivity times λ is 8.73 × 10⁻¹⁶ Ω m² along b, 8.84 along a and 9.35 along c, with a harmonic mean of 8.96."]}, "run_times": {"this_property": ["r²SCAN single point with band energies, 24 runs (12 atoms, 243 k-points): from 9 s (bands at 93 k-points) to 26 s (bands at 1,078 k-points) on 16 vCPUs (AMD EPYC), summing to 7.2 min.", "BoltzTraP2, band interpolation and Boltzmann transport, 4 runs (12 atoms, 7 bands): from 12 s (484 irreducible k-points) to 20 s (1,331 irreducible k-points) on 4 vCPUs (AMD EPYC), summing to 60 s.", "BoltzTraP2, band interpolation and Boltzmann transport, 2 runs (12 atoms, 7 bands): 64 s (4,063 irreducible k-points) and 7.0 min (10,774 irreducible k-points) on 32 vCPUs (AMD EPYC).", "Together these used 6.3 vCPU-hours."]}}